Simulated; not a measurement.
{"formula": "K3PO4·7H2O", "space_group": "P2_1", "property": "band gap", "method": {"name": "HSE06, without phonons or spin–orbit coupling, but for the values that name the coupling", "program": "dft"}, "structure": {"cell": {"a": 7.838, "b": 9.311, "c": 8.428, "beta": 108.93}, "sites": [["K", "2a", 0.0265, 0, 0.3161], ["K", "2a", 0.0745, 0.1273, 0.7673], ["K", "2a", 0.3545, 0.6045, 0.1241], ["H", "2a", 0.0389, 0.3237, 0.4142], ["H", "2a", 0.0749, 0.7786, 0.9373], ["H", "2a", 0.1155, 0.2027, 0.1343], ["H", "2a", 0.1596, 0.7684, 0.6055], ["H", "2a", 0.2629, 0.3481, 0.3466], ["H", "2a", 0.2942, 0.4724, 0.4783], ["H", "2a", 0.3314, 0.9692, 0.9906], ["H", "2a", 0.3251, 0.8467, 0.8569], ["H", "2a", 0.3423, 0.2987, 0.9523], ["H", "2a", 0.3505, 0.4163, 0.8166], ["H", "2a", 0.3437, 0.1025, 0.5137], ["H", "2a", 0.3471, 0.7865, 0.4594], ["H", "2a", 0.3666, 0.9618, 0.6243], ["H", "2a", 0.4026, 0.8792, 0.3313], ["P", "2a", 0.4749, 0.1493, 0.2479], ["O", "2a", 0.0053, 0.6948, 0.9499], ["O", "2a", 0.0311, 0.7607, 0.5377], ["O", "2a", 0.2122, 0.4413, 0.3671], ["O", "2a", 0.2667, 0.8816, 0.9369], ["O", "2a", 0.2781, 0.381, 0.8851], ["O", "2a", 0.311, 0.1772, 0.3085], ["O", "2a", 0.3103, 0.8102, 0.3402], ["O", "2a", 0.3275, 0.0619, 0.6156], ["O", "2a", 0.3899, 0.776, 0.6928], ["O", "2a", 0.412, 0.1394, 0.0549], ["O", "2a", 0.4337, 0.5066, 0.6766]], "relaxed_in": "r²SCAN", "starting_structure": "a measured one, of the deuterated compound, from the Crystallography Open Database"}, "values": {"band_gap_eV": 6.3, "gap_type": "direct", "valence_top_at": "Γ", "conduction_bottom_at": "Γ", "least_direct_gap_eV": 6.3, "band_gap_with_spin_orbit_eV": 6.3}, "ground_state": {"method": "r²SCAN", "program": "dft", "energy_above_hull_meV_per_atom": 0, "band_gap_eV": 5.19, "magnetic_order": "none"}, "notes_on_the_results": {"notes": ["Spin–orbit coupling doesn't change the gap in r²SCAN on this structure, and so is taken not to change HSE06's."], "on_the_method": {"known_error": "In our tests on 19 crystals other than halides to which it gave over 6 eV, HSE06 missed the measured gap, mostly an edge of absorption, by 0.65 eV on average, and was usually too narrow."}}, "run_times": {"this_property": ["HSE06 single point with band energies (58 atoms, 8 k-points, bands at 5 k-points): 63 s on 16 vCPUs (AMD EPYC).", "r²SCAN+SOC single point with band energies (58 atoms, 16 k-points, with a search for the band edges over many further k-points): 2.8 min on 16 vCPUs (AMD EPYC).", "Together these used 62 vCPU-minutes.", "Of these, the runs added for a study of the band edges with spin–orbit coupling (methods run: r²SCAN+SOC) used 45 vCPU-minutes.", "A calculation may also rest on runs that weren't added for it."]}}